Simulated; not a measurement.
{"series": "Au on Hf's site in different crystals", "what_changes": "the host, in order of its band gap", "about": "These values are gathered from the members' own records, and the series may have further members that aren't given here. A pair of members is compared in the methods that have both. The methods disagree on it if two put it in opposite orders, each by more than any stated margin, and it's otherwise too close to tell if one is within that margin. Signs are counted likewise. A percentage is null where the mean size is within the margin. Agreement between methods doesn't show that they're right.", "quantities": [{"quantity": "the donor level, at which it stops being positive, in eV below the conduction-band bottom", "methods_and_checks": ["Each member is one guest atom in a supercell at one k-point, corrected for the cell's size, and usually by a larger cell in r²SCAN, which in narrow gaps has four. With VASP its structures were searched for in PBEsol and relaxed in r²SCAN, with rVV10 where that is named. The hybrids HSE06 and DD-RSH-CAM, in our DFT code, start mainly from those and from each other's, and r²SCAN's levels are set against HSE06's band edges, so the three aren't independent. Spin–orbit coupling is left out. Where an element has several sites, members may be on different ones. A value that isn't settled is left out, and the members' own records have further doubts. On 104 measured levels r²SCAN was 14% of the gap off on average, which passed our mark. It missed on 3d metals on a site and in Ge. On 105 measured levels HSE06 was 13% of the gap off on average, which passed our mark. It missed on 3d metals on a site, on interstitials and in Ge. On 98 measured levels DD-RSH-CAM was 16% of the gap off on average, which passed our mark. It missed on 3d metals on a site, on interstitials, in Ge, on single acceptors, on interstitial hydrogen and on 3d metals. The tests of the method as it's run here weren't blind: the calculation, and our rules for which values count, were refined after results on those cases had been seen, though nothing was fitted to them. In earlier blind tests against measurement, all three passed our mark on hydrogen and missed it on single donors, and r²SCAN passed it on 3d metals and missed it on single acceptors. A level in the gap is never negative, so the tally of signs says nothing here."], "members": [{"member": "HfS2 (P-3m1)", "note": "It isn't settled in HSE06 and DD-RSH-CAM.", "r²SCAN+rVV10": 1.26}, {"member": "HfZrO4 (Cmmm)", "note": "It is (+1/−1) in HSE06 and DD-RSH-CAM.", "r²SCAN": 3.53, "HSE06": 3.64, "DD-RSH-CAM": 4.27}, {"member": "HfZrO4 (P-1)", "note": "It is (+1/−1) in each method. It was also given starting structures that our other runs suggested, which other members may have lacked.", "r²SCAN": 3.91, "HSE06": 4.08, "DD-RSH-CAM": 4.68}, {"member": "HfZrO4 (P2_1)", "note": "It was also given starting structures that our other runs suggested, which other members may have lacked.", "r²SCAN": 4.34, "HSE06": 4.39, "DD-RSH-CAM": 4.97}, {"member": "HfO2 (P2_1/c)", "note": "It is (+1/−1) in each method. It was also given starting structures that our other runs suggested, which other members may have lacked.", "r²SCAN": 4.23, "HSE06": 4.34, "DD-RSH-CAM": 4.96}, {"member": "HfO2 (Pca2_1)", "note": "It was also given starting structures that our other runs suggested, which other members may have lacked.", "r²SCAN": 4.76, "HSE06": 4.82, "DD-RSH-CAM": 5.44}, {"member": "HfSiO4 (I4_1/amd)", "note": "It is (+2/0) in DD-RSH-CAM. It has no larger supercell.", "r²SCAN": 6.35, "HSE06": 6.55, "DD-RSH-CAM": 7.15}], "agreement": {"margin": 0.05, "all methods": {"on_each_member's_sign": {"agree": 6, "disagree": 0}, "on_each_pair's_order": {"agree": 14, "disagree": 0, "too_close_to_tell": 1}}, "HSE06 against r²SCAN": {"on_each_member's_sign": {"agree": 6, "disagree": 0}, "on_each_pair's_order": {"agree": 14, "disagree": 0, "too_close_to_tell": 1}, "mean_difference": 0.117, "mean_absolute_difference_as_percent_of_the_mean_size": 2.6, "mean_absolute_difference_in_changes_between_members_as_percent_of_their_mean_size": 6.4}, "DD-RSH-CAM against r²SCAN": {"on_each_member's_sign": {"agree": 6, "disagree": 0}, "on_each_pair's_order": {"agree": 14, "disagree": 0, "too_close_to_tell": 1}, "mean_difference": 0.725, "mean_absolute_difference_as_percent_of_the_mean_size": 16.0, "mean_absolute_difference_in_changes_between_members_as_percent_of_their_mean_size": 6.7}}}, {"quantity": "the acceptor level, at which it turns negative, in eV above the valence-band top", "methods_and_checks": ["Each member is one guest atom in a supercell at one k-point, corrected for the cell's size, and usually by a larger cell in r²SCAN, which in narrow gaps has four. With VASP its structures were searched for in PBEsol and relaxed in r²SCAN, with rVV10 where that is named. The hybrids HSE06 and DD-RSH-CAM, in our DFT code, start mainly from those and from each other's, and r²SCAN's levels are set against HSE06's band edges, so the three aren't independent. Spin–orbit coupling is left out. Where an element has several sites, members may be on different ones. A value that isn't settled is left out, and the members' own records have further doubts. On 104 measured levels r²SCAN was 14% of the gap off on average, which passed our mark. It missed on 3d metals on a site and in Ge. On 105 measured levels HSE06 was 13% of the gap off on average, which passed our mark. It missed on 3d metals on a site, on interstitials and in Ge. On 98 measured levels DD-RSH-CAM was 16% of the gap off on average, which passed our mark. It missed on 3d metals on a site, on interstitials, in Ge, on single acceptors, on interstitial hydrogen and on 3d metals. The tests of the method as it's run here weren't blind: the calculation, and our rules for which values count, were refined after results on those cases had been seen, though nothing was fitted to them. In earlier blind tests against measurement, all three passed our mark on hydrogen and missed it on single donors, and r²SCAN passed it on 3d metals and missed it on single acceptors. A level in the gap is never negative, so the tally of signs says nothing here."], "members": [{"member": "HfS2 (P-3m1)", "note": "It isn't settled in HSE06 and DD-RSH-CAM.", "r²SCAN+rVV10": 0.71}, {"member": "HfZrO4 (Cmmm)", "note": "It is (+1/−1) in HSE06 and DD-RSH-CAM.", "r²SCAN": 1.8, "HSE06": 1.72, "DD-RSH-CAM": 2.25}, {"member": "HfZrO4 (P-1)", "note": "It is (+1/−1) in each method. It was also given starting structures that our other runs suggested, which other members may have lacked.", "r²SCAN": 1.47, "HSE06": 1.37, "DD-RSH-CAM": 1.84}, {"member": "HfZrO4 (P2_1)", "note": "It was also given starting structures that our other runs suggested, which other members may have lacked.", "r²SCAN": 1.65, "HSE06": 1.49, "DD-RSH-CAM": 2.13}, {"member": "HfO2 (P2_1/c)", "note": "It is (+1/−1) in each method. It was also given starting structures that our other runs suggested, which other members may have lacked.", "r²SCAN": 1.45, "HSE06": 1.38, "DD-RSH-CAM": 1.89}, {"member": "HfO2 (Pca2_1)", "note": "It was also given starting structures that our other runs suggested, which other members may have lacked.", "r²SCAN": 1.67, "HSE06": 1.52, "DD-RSH-CAM": 2.17}, {"member": "HfSiO4 (I4_1/amd)", "note": "It has no larger supercell.", "r²SCAN": 1.81, "HSE06": 1.62, "DD-RSH-CAM": 2.48}], "agreement": {"margin": 0.05, "all methods": {"on_each_member's_sign": {"agree": 6, "disagree": 0}, "on_each_pair's_order": {"agree": 12, "disagree": 1, "too_close_to_tell": 2}}, "HSE06 against r²SCAN": {"on_each_member's_sign": {"agree": 6, "disagree": 0}, "on_each_pair's_order": {"agree": 12, "disagree": 0, "too_close_to_tell": 3}, "mean_difference": -0.125, "mean_absolute_difference_as_percent_of_the_mean_size": 7.6, "mean_absolute_difference_in_changes_between_members_as_percent_of_their_mean_size": 31.7}, "DD-RSH-CAM against r²SCAN": {"on_each_member's_sign": {"agree": 6, "disagree": 0}, "on_each_pair's_order": {"agree": 12, "disagree": 0, "too_close_to_tell": 3}, "mean_difference": 0.485, "mean_absolute_difference_as_percent_of_the_mean_size": 29.5, "mean_absolute_difference_in_changes_between_members_as_percent_of_their_mean_size": 60.9}}}, {"quantity": "formation energy from the elements at 0 K, with the Fermi level in mid-gap, in eV", "methods_and_checks": ["The guest comes from its element at 0 K, and any atom that it replaces returns to its own, so no compound limits their chemical potentials. The Fermi level is in the middle of HSE06's gap, and each method has its own lowest charge there. The elements have r²SCAN's structures and magnetic orders in each method, but for weak moments and moves worth under 0.05 eV, and any change that r²SCAN found in a larger supercell is added in each. Unless it's noted otherwise, the r²SCAN and rev-vdW-DF2 values are VASP's, shifted by our DFT code's difference from it on single points in r²SCAN. The HSE06 value comes from the same code and supercells as its levels, with no dispersion forces. The rev-vdW-DF2 value comes from single points in VASP on r²SCAN's structures and spins, at each charge within 0.5 eV of the lowest in r²SCAN. HSE06's and rev-vdW-DF2's formation energies haven't been checked against measurements."], "members": [{"member": "HfS2 (P-3m1)", "r²SCAN+rVV10": 6.74, "rev-vdW-DF2": 6.13}, {"member": "HfZrO4 (Cmmm)", "note": "HSE06's value rests on elemental Hf, and a hybrid is poorly suited to a metal with partly filled d bands. The shift of VASP's values is 0.24 eV downwards.", "r²SCAN": 11.69, "HSE06": 11.84, "rev-vdW-DF2": 11.08}, {"member": "HfZrO4 (P-1)", "note": "HSE06's value rests on elemental Hf, and a hybrid is poorly suited to a metal with partly filled d bands. The shift of VASP's values is 0.26 eV downwards. It was also given starting structures that our other runs suggested, which other members may have lacked.", "r²SCAN": 11.68, "HSE06": 11.83, "rev-vdW-DF2": 11.13}, {"member": "HfZrO4 (P2_1)", "note": "HSE06's value rests on elemental Hf, and a hybrid is poorly suited to a metal with partly filled d bands. The shift of VASP's values is 0.27 eV downwards. It was also given starting structures that our other runs suggested, which other members may have lacked.", "r²SCAN": 11.46, "HSE06": 11.71, "rev-vdW-DF2": 10.82}, {"member": "HfO2 (P2_1/c)", "note": "HSE06's value rests on elemental Hf, and a hybrid is poorly suited to a metal with partly filled d bands. The shift of VASP's values is 0.21 eV downwards. It was also given starting structures that our other runs suggested, which other members may have lacked.", "r²SCAN": 11.61, "HSE06": 11.79, "rev-vdW-DF2": 11.1}, {"member": "HfO2 (Pca2_1)", "note": "The charge in mid-gap is −2 in r²SCAN, −1 in HSE06, −1 in rev-vdW-DF2. HSE06's value rests on elemental Hf, and a hybrid is poorly suited to a metal with partly filled d bands. It was also given starting structures that our other runs suggested, which other members may have lacked.", "r²SCAN": 11.38, "HSE06": 11.59, "rev-vdW-DF2": 10.85}, {"member": "HfSiO4 (I4_1/amd)", "note": "HSE06's value rests on elemental Hf, and a hybrid is poorly suited to a metal with partly filled d bands. It has no larger supercell.", "r²SCAN": 12.73, "HSE06": 12.77, "rev-vdW-DF2": 12.4}], "agreement": {"margin": 0.1, "all methods": {"on_each_member's_sign": {"agree": 7, "disagree": 0}, "on_each_pair's_order": {"agree": 10, "disagree": 0, "too_close_to_tell": 5}}, "r²SCAN against rev-vdW-DF2": {"on_each_member's_sign": {"agree": 6, "disagree": 0}, "on_each_pair's_order": {"agree": 11, "disagree": 0, "too_close_to_tell": 4}, "mean_difference": 0.528, "mean_absolute_difference_as_percent_of_the_mean_size": 4.7, "mean_absolute_difference_in_changes_between_members_as_percent_of_their_mean_size": 21.3}, "HSE06 against rev-vdW-DF2": {"on_each_member's_sign": {"agree": 6, "disagree": 0}, "on_each_pair's_order": {"agree": 10, "disagree": 0, "too_close_to_tell": 5}, "mean_difference": 0.692, "mean_absolute_difference_as_percent_of_the_mean_size": 6.2, "mean_absolute_difference_in_changes_between_members_as_percent_of_their_mean_size": 32.5}}}]}